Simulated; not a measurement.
{"formula": "GeSe", "space_group": "R3m", "property": "spin–orbit splittings at the band edges", "method": {"name": "r²SCAN with spin–orbit coupling", "program": "dft", "known_error": "In our tests on 11 semiconductors with no atom heavier than tellurium, r²SCAN's split-off energies were typically 5% under the measured ones (in Carrier and Wei, arXiv:cond-mat/0403409), while its gaps are usually too narrow, and its spin splittings have had only one test against measurement (Sakano et al., arXiv:1205.3005)."}, "notes": ["The bands, and so the gap, were made self-consistent with spin–orbit coupling, with no atom moved.", "Coordinates of k are in the reciprocal axes of the conventional cell."], "caution": "The crystal's structure or ground state is in some doubt; see the notes after the results.", "values": {"r²SCAN_gap_without_the_coupling_eV": 0.46, "r²SCAN_gap_with_the_coupling_eV": 0.39, "valence_top_at": "near k = (0.1, 0, 1.17)", "conduction_bottom_at": "near k = (0.5, 0, 0.51)", "valence_spin_splitting_meV": 130, "conduction_spin_splitting_meV": 9, "conduction_spin_splitting_coefficient_α_eV_Å": 0.48}, "measured": ["Measured on GeSe (Pnma): band gap 1.2 eV (optical).", "Measured on GeSe (orthorhombic): band gap 1.2 eV (approximate value).", "Measured on GeSe (Pnma): band gap 1.13 eV (single crystal, room-temperature absorption)."], "structure": {"cell": {"a": 3.914, "c": 10.776}, "sites": [["Ge", "3a", 0, 0, 0], ["Se", "3a", 0, 0, 0.4569]], "relaxed_in": "r²SCAN", "starting_structure": "a calculated one from the Alexandria database"}, "ground_state": {"method": "r²SCAN", "program": "dft", "energy_above_hull_meV_per_atom": 68, "magnetic_order": "none"}, "notes_on_the_results": {"notes": ["Without the coupling, neither edge is a threefold level that lies clear of the other bands, so no split-off energy is given.", "Spins at the valence edge: the band's two branches lie 125 meV apart. The edge is a valley away from the k-points at which time reversal makes them meet, so it has no linear coefficient. Of such points the band comes nearest to the edge at the zone-boundary point k = (0.5, 0, 0.5), 276 meV lower, near which its branches part by 2αk, with α of 0.65 eV Å along [0 1 0], 0.33 roughly along [3 1 1], and next to nothing at right angles to both.", "Spins at the conduction edge: the band's two branches lie 8.6 meV apart. The edge lies 0.010 Å⁻¹ from the zone-boundary point k = (0.5, 0, 0.5), where time reversal makes them meet, and 2.3 meV lower than the band there. Near that point they part by 2αk, with a linear coefficient α of 0.48 eV Å roughly along [0 0 1], 0.37 along [0 1 0], and next to nothing at right angles to both. The spins circle round the point at right angles to k, in Rashba's pattern. Their component along any one axis makes up at most 63% of their squared length, with each direction of k weighted by its splitting squared. The points that are equivalent to it, or nearly, have other axes, and over them all the share is 36%. Rashba's pattern makes up 91% of the spins' squared length, with the same weights.", "The remaining notes are on the crystal's structure and ground state.", "Another structure of this formula, one from Alexandria in space group R-3m, lies 64 meV per atom below the crystal.", "Another structure of this formula, a measured one (COD 1528768) in space group Pnma, lies 31 meV per atom below the crystal.", "In r²SCAN, a gap as narrow as this crystal's is often half the real one, or less."]}, "run_times": {"this_property": ["r²SCAN+SOC single point with band energies (2 atoms, 7×7×7 k-mesh, with a search for the band edges over many further k-points): 6 s on 4 vCPUs (AMD EPYC)."]}}